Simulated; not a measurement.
{"film": "amorphous In–Ga–Zn oxide (In:Ga:Zn = 3:2:1)", "defect": "an oxygen vacancy", "method": "Plane-wave PAW DFT in VASP 6.6.1, with the potentials In_d, Ga_d_GW, Zn, O and H, at 450 eV, in a periodic amorphous cell of about 72 metal atoms, made self-consistent at the one k-point (¼, ¼, ¼). Each run begins with a rough one in PBEsol, which in a charged cell gives a BRMIX warning, as it starts from neutral atoms. Every run is a single point at a structure that r²SCAN relaxed in our DFT code, in a cell that a learned potential had quenched. A defect's structure is a minimum from a search about one site. It needn't be the lowest there, nor its charge the stable one. The cell has one defect for about 100 O, and a uniform background cancels any charge. Its O are matched to the perfect film's by the least movement, which also names any vacant site, and a distance from the defect is from the nearest of that site and its H. r²SCAN and LAK are meta-GGAs, and HSE06 is a screened hybrid. A hyperfine coupling, as ESR or ENDOR sees it, is between the cell's one unpaired electron and a nucleus, with the atoms at rest, scalar relativity and no spin–orbit coupling. It has an isotropic (Fermi contact) part and a dipolar one, and its principal values include both. The core's polarisation is included for O, and left out for the metals. The nuclear g-factors are 5.586 for ¹H, −0.758 for ¹⁷O, 1.231 for ¹¹⁵In, 1.344 for ⁶⁹Ga and 0.350 for ⁶⁷Zn, from PySCF's table. An atom's spin is that within its own sphere, so the atoms' spins add up to less than one, and H's small sphere holds only about 37% of a neutral H atom's. The spread is the share of the atoms over which the spin lies, by the participation ratio of their spins' sizes. The pattern's standard deviation is that in field of all the ESR lines together, resolved splittings included, from the couplings of all the cell's In, Ga and H, taken as those isotopes, over all directions, at a g of 2 and in a much greater field. It isn't one line's width, and where one nucleus gives most of it, ESR may see separate lines. In, Ga and Zn count as bonded to O within 2.65, 2.35 and 2.5 Å, and to H within 2.45, 2.2 and 2.25, and H to O within 1.3.", "film's_making": "The film is modelled by 8 cubic, periodic and stoichiometric cells of 174 atoms, with no surface and no hydrogen of their own. A learned potential cooled each from a melt, at 10 K/ps from 1,900 to 700 K, at no pressure. r²SCAN relaxed the cells to zero pressure, though a cube keeps a shear stress of about 1 GPa, and aged them: it put a vacancy (neutral, and +2) or a proton at each O, or a hydride beside each metal atom, relaxed, undid that and relaxed again, and kept any form that was over 0.04 eV lower with no O–O or metal–metal bond. A wider search can still find lower ones. A sputtered or ALD film isn't made so, and its structure may differ.", "known_errors": "Such a form is almost never the stable one, and many sites have none. Of about 2,100, 99% lay over the mean of the two neighbouring charges in HSE06, and a neutral H atom by 1.7 to 3.2 eV. In eight small radicals in r²SCAN, each element's largest principal values were on average within 3% of those of PySCF with all electrons. In another, whose spin lies in a p orbital of O, r²SCAN's isotropic part there was 50% too large, and HSE06's 4%. At a Zn with spin in its d shell, the core's term that is left out can exceed the isotropic coupling. In six defects' cells in r²SCAN, four k-points moved the largest isotropic coupling by at most 3%, though in three the gap closed, so a larger cell, which wasn't tried, might not hold the electron so. LAK's and HSE06's values are at r²SCAN's structure, and would differ at their own. No second code has repeated a film.", "lab_check": "Against the largest principal values at ten nuclei, of interstitial Zn in ZnSe, H in CaF₂, muonium in MgO and the radicals ZnH, GaO and InO, HSE06's median miss was 5%, with eight within 30%, which passes our bars of 15% and three quarters. r²SCAN's was 5%, and LAK's 6%. But the only Ga and In among them, in GaO and InO, were 46 and 68% too small in HSE06, 30 and 44% in r²SCAN, and 10 and 12% in LAK. We found no measured coupling of a vacancy, or in a film.", "series": "Hyperfine couplings: oxygen vacancies in amorphous In–Ga–Zn oxide (In:Ga:Zn = 3:2:1)", "cell": {"name": "cell 3, site 118", "atoms_with_no_defect": "In36 Ga24 Zn12 O102", "side_Å": 12.99, "film's_density_g/cm³": 6.15}, "charge": "+1", "metals_about_the_vacant_site_in_the_perfect_film": "InGaZn", "atoms_within_4_Å_of_the_defect_or_described_below,_by_their_numbers_in_this_cell,_xyz_in_Å": "the vacant site: 0.00 0.00 0.00; O 125: -1.09 0.93 1.14; Zn 66: -2.11 -0.23 -0.20; O 170: 1.15 -0.78 -1.64; In 27: 1.46 1.29 -1.32; Ga 51: 0.24 0.57 2.29; O 134: 1.80 1.14 1.38; Ga 44: 1.03 -2.34 -0.53; O 137: 2.01 -1.83 0.93; O 169: -1.90 -0.57 -2.15; O 73: -2.33 -1.75 0.93; O 164: 0.13 -1.15 2.92; O 146: -0.56 -2.90 -1.18; Zn 63: -0.25 -1.21 -2.96; O 92: -0.08 1.92 -2.62; O 135: -2.97 1.48 -0.57; Ga 57: -2.20 2.41 0.82; O 147: -0.80 3.42 -0.24; O 89: 3.42 0.38 -0.95; Ga 39: -1.36 -2.22 2.51; In 0: 3.46 -0.18 1.13; O 126: 1.99 3.16 -0.55; Zn 62: -2.02 1.14 -3.12; O 131: -0.41 -3.57 1.51; In 29: 0.05 2.45 4.56; Ga 41: -3.25 3.56 5.77; O 83: 2.19 2.07 4.15", "electrons": "one more than O²⁻, OH⁻, H⁻ and H₂ need", "spin's_spread": {"r²SCAN": 0.051, "LAK": 0.049, "HSE06": 0.045}, "atom_with_the_most_spin_in_its_sphere": {"r²SCAN": "Ga 51", "LAK": "Ga 51", "HSE06": "Ga 51"}, "nuclei,_which_are_any_H_and_the_atoms_with_the_most_spin_or_contact_density": [{"nucleus": "⁶⁹Ga of atom 51", "neighbours": "O at 1.80, 1.83 and 1.90 Å; nearest metal In at 2.95 Å", "from_the_defect_Å": 2.37, "in_the_perfect_film": "O at 1.81, 1.84, 1.85 and 1.88 Å; nearest metal Ga at 3.10 Å", "moved_from_there_Å": 0.57, "spin_in_s,_p_and_d": {"r²SCAN": "0.063 0.089 0.014", "LAK": "0.066 0.091 0.013", "HSE06": "0.066 0.093 0.015"}, "isotropic_coupling_MHz": {"r²SCAN": 1205, "LAK": 1261, "HSE06": 1227}, "principal_values_MHz": {"r²SCAN": [1143, 1144, 1328], "LAK": [1193, 1194, 1395], "HSE06": [1162, 1164, 1354]}}, {"nucleus": "¹¹⁵In of atom 29", "neighbours": "O at 2.08, 2.12, 2.13 and 2.22 Å; nearest metal Ga at 2.95 Å", "from_the_defect_Å": 5.17, "in_the_perfect_film": "O at 2.07, 2.14, 2.16, 2.24, 2.25 and 2.62 Å; nearest metal Ga at 3.10 Å", "moved_from_there_Å": 0.32, "spin_in_s,_p_and_d": {"r²SCAN": "0.040 0.046 0.015", "LAK": "0.039 0.051 0.014", "HSE06": "0.048 0.048 0.016"}, "isotropic_coupling_MHz": {"r²SCAN": 1184, "LAK": 1099, "HSE06": 1291}, "principal_values_MHz": {"r²SCAN": [1126, 1129, 1296], "LAK": [1038, 1039, 1220], "HSE06": [1229, 1231, 1414]}}, {"nucleus": "¹⁷O of atom 83", "neighbours_(and_how_many_O_each_metal_has)": "Ga at 1.84 Å (4 O), In at 2.15 Å (6 O), In at 2.22 Å (4 O)", "from_the_defect_Å": 5.13, "in_the_perfect_film": "Ga at 1.83 Å (4 O), In at 2.18 Å (6 O), In at 2.24 Å (6 O), In at 2.64 Å (6 O)", "moved_from_there_Å": 0.13, "spin_in_s,_p_and_d": {"r²SCAN": "0.005 0.075 0.000", "LAK": "0.005 0.073 0.000", "HSE06": "0.005 0.075 0.000"}, "isotropic_coupling_MHz": {"r²SCAN": -40.6, "LAK": -43.3, "HSE06": -41.3}, "principal_values_MHz": {"r²SCAN": [-25.9, -26.0, -70.1], "LAK": [-29.5, -30.0, -70.5], "HSE06": [-26.0, -26.3, -71.7]}}, {"nucleus": "¹⁷O of atom 125", "neighbours_(and_how_many_O_each_metal_has)": "Ga at 1.80 Å (3 O), Ga at 1.88 Å (5 O), Zn at 2.05 Å (4 O)", "from_the_defect_Å": 1.83, "in_the_perfect_film": "Ga at 1.85 Å (4 O), Ga at 1.97 Å (5 O), In at 2.25 Å (6 O), In at 2.63 Å (6 O)", "moved_from_there_Å": 1.43, "spin_in_s,_p_and_d": {"r²SCAN": "0.005 0.063 0.000", "LAK": "0.005 0.068 0.000", "HSE06": "0.005 0.060 0.000"}, "isotropic_coupling_MHz": {"r²SCAN": -39.3, "LAK": -42.1, "HSE06": -37.6}, "principal_values_MHz": {"r²SCAN": [-26.3, -26.5, -64.9], "LAK": [-29.4, -29.5, -67.4], "HSE06": [-24.9, -25.6, -62.3]}}, {"nucleus": "⁶⁹Ga of atom 41", "neighbours": "O at 1.84, 1.85, 1.89 and 1.97 Å; nearest metal In at 3.15 Å", "from_the_defect_Å": 7.52, "in_the_perfect_film": "O at 1.86, 1.86, 1.87, 2.02 and 2.21 Å; nearest metal In at 3.10 Å", "moved_from_there_Å": 0.12, "spin_in_s,_p_and_d": {"r²SCAN": "0.004 0.005 0.001", "LAK": "0.003 0.005 0.001", "HSE06": "0.003 0.005 0.001"}, "isotropic_coupling_MHz": {"r²SCAN": 66.2, "LAK": 61.1, "HSE06": 61.2}, "principal_values_MHz": {"r²SCAN": [62.6, 62.9, 73.1], "LAK": [57.3, 57.6, 68.4], "HSE06": [57.6, 57.8, 68.1]}}, {"nucleus": "¹¹⁵In of atom 0", "neighbours": "O at 2.10, 2.15, 2.16, 2.21, 2.24 and 2.28 Å; nearest metal Ga at 2.99 Å", "from_the_defect_Å": 3.65, "in_the_perfect_film": "O at 2.11, 2.11, 2.16, 2.24, 2.24 and 2.25 Å; nearest metal Ga at 2.97 Å", "moved_from_there_Å": 0.06, "spin_in_s,_p_and_d": {"r²SCAN": "0.002 0.001 0.000", "LAK": "0.001 0.001 0.000", "HSE06": "0.002 0.001 0.000"}, "isotropic_coupling_MHz": {"r²SCAN": 48.9, "LAK": 38.5, "HSE06": 43.9}, "principal_values_MHz": {"r²SCAN": [47.8, 48.2, 50.7], "LAK": [37.3, 37.7, 40.3], "HSE06": [42.7, 43.1, 45.8]}}], "ESR_pattern's_standard_deviation_mT": {"whole": {"r²SCAN": 131.3, "LAK": 124.1, "HSE06": 141.8}, "without_the_nucleus_that_adds_most": {"r²SCAN": 49.1, "LAK": 51.0, "HSE06": 49.7}}, "run_times": ["r²SCAN single point with spin, and hyperfine couplings, in VASP (173 atoms): 2,872 s on 16 vCPUs (AMD EPYC).", "LAK single point with spin, and hyperfine couplings, in VASP (173 atoms): 2,366 s on 16 vCPUs (AMD EPYC).", "HSE06 single point with spin, and hyperfine couplings, in VASP (173 atoms): 3,428 s on 32 vCPUs (Intel Xeon)."]}